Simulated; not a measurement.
{"formula": "Ba2ZnGaN", "space_group": "P2_1/m", "property": "relaxed structure and formation energy", "method": {"name": "r²SCAN+rVV10", "program": "dft"}, "notes": ["A learned potential took the relaxation's first steps, and DFT finished it. No distortion of lower symmetry was looked for, except any that an order of spins or orbitals brings, so the crystal may be unstable against one.", "The hull is built from a list of measured and predicted phases of these elements, in the same method. Most of those were relaxed by a learned potential and then loosely by DFT, which in a few left the potential's cell as it was.", "The states at the Fermi level are averaged over about 0.1 eV.", "A label such as Ba1 counts that element's sites, in the structure's order.", "The formation energy is relative to bcc Ba, hcp Zn, α-Ga and N₂ molecules.", "Our list of phases has no other structure of this formula, so none was compared.", "r²SCAN+rVV10 can give a metal moments that are too large, or that the real one lacks, and can choose the wrong order."], "caution": "Some of these results are doubtful; see the notes after them.", "structure": {"cell": {"a": 7.631, "b": 4.036, "c": 9.299, "beta": 109.45}, "sites": [["Ba", "2e", 0.1872, 0.25, 0.3793], ["Ba", "2e", 0.1959, 0.25, 0.962], ["Zn", "2e", 0.5563, 0.25, 0.7533], ["Ga", "2e", 0.6683, 0.25, 0.2964], ["N", "2e", 0.8231, 0.25, 0.8299]], "relaxed_in": "r²SCAN+rVV10", "before_relaxation": {"source": "a calculated one from the Alexandria database", "space_group": "P2_1/m", "cell": {"a": 7.689, "b": 4.096, "c": 9.315, "beta": 105.6}, "sites": [["Ba", "2e", 0.1794, 0.25, 0.3728], ["Ba", "2e", 0.1972, 0.25, 0.9571], ["Zn", "2e", 0.5661, 0.25, 0.7679], ["Ga", "2e", 0.6533, 0.25, 0.3129], ["N", "2e", 0.8309, 0.25, 0.8374]]}}, "values": {"formation_energy_eV_per_atom": -0.483, "energy_above_hull_meV_per_atom": 96, "cohesive_energy_eV_per_atom": 3.28, "band_gap_eV": 0.0, "states_at_fermi_level_per_eV_per_atom": 0.42, "unenhanced_sommerfeld_coefficient_mJ_per_K2_per_mol_of_atoms": 0.99, "density_g_per_cm3": 5.21, "volume_Å3_per_atom": 27.01, "magnetic_order": "antiferromagnetic", "kind_of_order_is_decided_in_this_method": true, "net_moment_μB_per_formula_unit": 0.0, "dimensions_of_bonding": 3, "is_polar": false, "nearest_neighbours_Å": {"Zn–N": 1.92, "Zn–Ga": 2.59, "Ba–N": 2.7}, "neighbours": {"Ba1": "2 N at 2.79 Å (93° apart), 2 Zn at 3.32 Å and 2 Ga at 3.49 Å", "Ba2": "3 N (1 at 2.70 and 2 at 2.83 Å), 2 Zn at 3.37 Å and 2 Ga at 3.55 Å", "Zn": "1 N at 1.92 Å, 2 Ga at 2.59 Å and 4 Ba (2 at 3.32 and 2 at 3.37 Å)", "Ga": "2 Zn at 2.59 Å (102° apart) and 4 Ba (2 at 3.49 and 2 at 3.55 Å)", "N": "1 Zn at 1.92 Å and 5 Ba (1 at 2.70, 2 at 2.79 and 2 at 2.83 Å) [NZnBa₅ octahedron, angles 88 to 96°]"}, "shortest_distances_of_other_pairs_Å": {"Ba–Ba": 3.86}, "lowest_mixture_of_other_formulas": [{"formula": "Ba6Ga5N", "space_group": "R-3c", "share_of_atoms": 0.436, "formation_energy_eV_per_atom": -0.597, "structure_is_from": "the Materials Project"}, {"formula": "Ba2ZnN2", "space_group": "I4/mmm", "share_of_atoms": 0.318, "formation_energy_eV_per_atom": -0.662, "structure_is_from": "the Materials Project"}, {"formula": "BaZn5", "space_group": "Cmcm", "share_of_atoms": 0.164, "formation_energy_eV_per_atom": -0.259, "structure_is_from": "the Materials Project"}, {"formula": "Ba3Ga2N4", "space_group": "Pnna", "share_of_atoms": 0.082, "formation_energy_eV_per_atom": -0.792, "structure_is_from": "the Materials Project"}], "energy_above_that_mixture_meV_per_atom": 96}, "notes_on_the_results": {"notes": ["Through its 2 N, Ba1 shares an edge with 1 Ba, and corners with 6 Ba (Ba–N–Ba 93 to 176°). Through its 3 N, Ba2 shares edges with 3 Ba, and corners with 6 Ba (Ba–N–Ba 91 to 176°). That count leaves out Zn and Ga.", "In its magnetic order, a distortion strains the crystal by up to 0.3% and shifts atoms by up to 0.01 Å, which is averaged out in the structure that is given."], "on_the_method": {"known_error": "On compounds with a large volume per atom in our tests, it missed measured formation enthalpies by 0.06 eV per atom and volumes by 1.7% on average. Its competing phases and elements may have used any of our builds. Put on one zero, their energies agreed within 0.13 meV per atom in nine of ten, but about one magnetic run in fifty ended in another state."}}, "run_times": {"relaxation_and_ground_state": ["The learned potential PET-MAD, first guess at the structure, which DFT may not use (10 atoms): 17 s on 4 vCPUs (AMD EPYC).", "r²SCAN+rVV10 single point, 2 runs (10 atoms): 25 s (120 k-points, light settings) and 26 s (36 k-points, spin-polarised) on 4 vCPUs (Intel Xeon).", "r²SCAN+rVV10 single point, 13 runs (spin-polarised): from 9 s (10 atoms, 120 k-points, light settings) to 31 s (20 atoms, 60 k-points, light settings) on 16 vCPUs (Intel Xeon), summing to 4.3 min.", "r²SCAN+rVV10 relaxation, 4 runs (spin-polarised): from 30 s (10 atoms, 144 k-points, 5 steps) to 2.0 min (20 atoms, 160 k-points, 2 steps) on 16 vCPUs (Intel Xeon), summing to 4.8 min.", "r²SCAN+rVV10 single point with band energies (20 atoms, 160 k-points, bands at 196 k-points, spin-polarised): 2.7 min on 16 vCPUs (Intel Xeon).", "Together these used 3.2 vCPU-hours."]}}